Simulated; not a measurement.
{"formula": "Ca(BF4)3", "space_group": "P6_3/m", "property": "band gap", "method": {"name": "HSE06, without phonons or spin–orbit coupling", "program": "dft", "known_error": "In our tests HSE06 and r²SCAN disagreed on which magnets are half-metals, as on Co₂MnSi and Co₂FeSi, and we have no test of one spin's gap against measurement."}, "notes": ["HSE06 exaggerates a metal's splitting of the spins, and can make a half-metal of one that really has no such gap, or no moments.", "The calculation keeps the crystal's symmetry, so it could miss a gap that needs orbitals or charges to order, or atoms to pair.", "The remaining notes are on the crystal's structure and ground state.", "r²SCAN can give a metal moments that are too large, or that the real one lacks, and can choose the wrong order."], "caution": "The crystal's structure or ground state is in some doubt; see the notes after the results.", "structure": {"cell": {"a": 8.893, "c": 5.846}, "sites": [["Ca", "2c", "1/3", "2/3", 0.25], ["B", "6h", 0.392, 0.0967, 0.25], ["F", "6h", 0.0285, 0.4712, 0.25], ["F", "6h", 0.2138, 0.0228, 0.25], ["F", "12i", 0.2024, 0.7433, 0.5545]], "relaxed_in": "r²SCAN", "starting_structure": "a calculated one from the Alexandria database"}, "values": {"band_gap_eV": 0.0, "gap_of_one_spin_eV": 11.33, "sizes_of_the_largest_moments_within_atomic_spheres_μB": {"F": 0.16}}, "ground_state": {"method": "r²SCAN", "program": "dft", "energy_above_hull_meV_per_atom": 59, "band_gap_eV": 0.0, "magnetic_order": "ferromagnetic", "kind_of_order_is_decided_in_this_method": false}, "notes_on_the_results": {"notes": ["The bands touch, cross or nearly do, so any gap is under 0.05 eV.", "The band edges aren't followed once the gap has closed, so how far the bands overlap or have crossed is unknown.", "It is a half-metal in HSE06: the majority spin has a gap of 11.33 eV, with the Fermi level about 0.8 eV above the gap's lower edge.", "In r²SCAN it is a half-metal too.", "The remaining notes are on the crystal's structure and ground state.", "The crystal's relaxation moved far from the starting structure.", "The magnetic order is undecided, since a rougher run with opposed spins, which are slight within the atomic spheres, ended near or below parallel spins and wasn't followed up.", "The ground state's Fermi level lies less than 0.1 eV below a gap of about 9.7 eV, with 2 holes between them for every 32 atoms. The crystal's carriers and moments are those of holes in its anions' p bands. A functional without exact exchange spreads such holes too far, and so can a hybrid on the same symmetric structure. A real crystal would probably trap them, on single anions or in bonds between two, and not be a magnetic metal."]}, "run_times": {"this_property": ["HSE06 single point with band energies (32 atoms, 45 k-points, bands at 6 k-points, spin-polarised): 1.9 min on 16 vCPUs (AMD EPYC)."]}}